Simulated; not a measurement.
{"formula": "In2SbAs", "space_group": "I-42d", "property": "band gap", "method": {"name": "HSE06, without phonons or spin–orbit coupling, but for the values that name the coupling", "program": "dft"}, "notes": ["The change that spin–orbit coupling makes to the gap is from HSE06 made self-consistent with it.", "The gap with the coupling is the one to compare with measurement.", "In our tests on 16 gaps under 4 eV, HSE06 with the coupling was 0.2 eV narrower than measured on average, and it can be 1 eV narrower in an ionic crystal."], "caution": "Some of these results are doubtful; see the notes after them.", "values": {"band_gap_eV": 0.32, "gap_type": "direct", "valence_top_at": "Γ", "conduction_bottom_at": "Γ", "least_direct_gap_eV": 0.32, "band_gap_with_spin_orbit_eV": 0.14, "least_direct_gap_with_spin_orbit_eV": 0.14}, "measured": ["Measured on InAs0.50Sb0.50 (alloy, zinc blende, F-43m): band gap 0.11 eV (film, 5 K, magneto-infrared transmission)."], "structure": {"cell": {"a": 6.307, "c": 12.569}, "sites": [["In", "8d", 0.2728, 0.25, 0.125], ["Sb", "4a", 0, 0, 0], ["As", "4b", 0, 0, 0.5]], "relaxed_in": "r²SCAN+rVV10", "starting_structure": "a calculated one from the Alexandria database"}, "ground_state": {"method": "r²SCAN+rVV10", "program": "dft", "energy_above_hull_meV_per_atom": 9, "band_gap_eV": 0.06, "band_gap_with_spin_orbit_eV": 0.0, "magnetic_order": "none"}, "notes_on_the_results": {"notes": ["In so narrow a gap the coupling may have inverted the bands, which this calculation doesn't check."], "on_the_method": {"known_error": "In our tests on 27 semiconductors to which it gave under 1 eV, HSE06 missed the measured gap by 0.2 eV on average."}}, "run_times": {"this_property": ["HSE06 single point (8 atoms, 75 k-points): 19 s on 16 vCPUs (AMD EPYC).", "HSE06 single point with band energies, 2 runs (8 atoms, 75 k-points, bands at 3 k-points): 27 to 43 s each on 16 vCPUs (AMD EPYC).", "HSE06+SOC single point (8 atoms, 75 k-points): 2.0 min on 16 vCPUs (AMD EPYC).", "HSE06+SOC single point with band energies, 2 runs (8 atoms, 75 k-points, bands at 3 k-points): 3.9 to 4.0 min each on 32 vCPUs (AMD EPYC).", "Together these used 5.1 vCPU-hours."]}}